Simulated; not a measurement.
{"material": "amorphous Ge₁₃Se₆₂Te₂₅", "nominal_atomic_percent": {"Ge": 13.0, "Se": 62.0, "Te": 25.0}, "how_its_cells_were_made": "A learned potential (a NEP) cooled 6 melts of about 100 atoms (starting temperature 1200 K) at 0.7 K/ps, under 0.3 GPa, and another, PET-MAD, annealed them. VASP, in r²SCAN+rVV10 without spin, then relaxed each glass's atoms and volume at 0 K. The melts were cooled under a load, which was chosen to bring six trial glasses near their measured densities. So fast a quench leaves more disorder than a real glass has, and the composition may really crystallise or unmix.", "cell": "Number 1 of 6. One cell's values scatter about the glass's.", "atoms_in_the_cell": {"Ge": 13, "Se": 62, "Te": 25}, "structure": {"method": "A learned potential's quench, last relaxed in r²SCAN+rVV10 by our DFT code.", "cubic_cell_side_angstrom": 14.731, "positions_angstrom": {"Ge": [[2.61, 13.7, 5.55], [0.5, 5.36, 6.09], [10.5, 0.5, 8.6], [8.78, 1.21, 1.36], [6.15, 4.85, 8.6], [6.82, 0.59, 13.26], [5.83, 13.4, 4.49], [8.25, 1.14, 5.85], [2.02, 3.79, 3.99], [13.7, 10.27, 10.11], [11.21, 12.24, 8.39], [3.54, 11.59, 2.45], [4.46, 14.43, 11.44]], "Se": [[4.02, 9.44, 3.38], [9.16, 3.25, 0.15], [1.36, 5.9, 13.51], [2.25, 8.58, 5.94], [0.48, 5.57, 3.72], [7.05, 2.9, 13.71], [12.09, 9.58, 13.38], [6.97, 11.24, 13.74], [4.07, 5.75, 9.4], [6.36, 10.99, 9.17], [13.37, 0.96, 12.66], [14.61, 11.49, 11.96], [5.58, 12.78, 2.2], [0.83, 0.25, 6.42], [13.79, 7.93, 10.56], [2.23, 8.03, 12.55], [2.73, 5.05, 0.5], [2.66, 11.24, 0.33], [6.88, 1.29, 7.82], [12.96, 12.64, 3.35], [6.73, 1.52, 2.54], [3.63, 12.47, 7.31], [10.82, 7.77, 14.3], [4.12, 3.94, 2.83], [14.03, 1.96, 10.65], [14.47, 0.9, 4.39], [3.37, 1.06, 9.79], [7.58, 2.83, 4.25], [7.6, 6.22, 7.26], [0.68, 7.43, 7.27], [3.56, 12.26, 11.06], [13.8, 4.28, 11.22], [7.29, 4.13, 10.53], [9.1, 13.31, 8.62], [10.53, 1.53, 6.45], [8.41, 14.16, 14.56], [11.31, 10.43, 9.91], [1.74, 12.4, 3.79], [10.47, 0.53, 2.83], [5.12, 11.49, 5.77], [14.44, 9.15, 3.08], [11.57, 11.67, 6.13], [8.16, 13.71, 4.87], [12.58, 14.1, 8.99], [13.34, 4.31, 7.05], [4.45, 0.46, 13.69], [2.36, 3.89, 6.34], [0.26, 1.58, 14.25], [1.38, 7.66, 10.4], [6.8, 14.43, 11.06], [9.59, 8.54, 5.19], [10.32, 1.96, 10.46], [4.36, 0.47, 4.9], [10.62, 11.37, 13.67], [10.67, 4.25, 4.07], [5.46, 3.04, 7.19], [8.04, 9.02, 1.76], [8.08, 10.03, 7.78], [1.46, 1.69, 3.03], [4.21, 4.56, 11.48], [14.14, 6.66, 14.58], [0.04, 10.94, 8.12]], "Te": [[11.83, 4.16, 1.76], [13.55, 12.78, 0.77], [2.27, 2.92, 11.12], [1.26, 13.84, 0.1], [13.17, 9.7, 6.51], [8.82, 7.87, 8.82], [12.5, 1.39, 1.45], [5.28, 9.54, 12.87], [10.9, 11.38, 2.63], [11.66, 5.79, 5.81], [8.78, 11.25, 11.91], [7.24, 9.09, 4.15], [10.36, 6.2, 12.31], [6.32, 6.03, 14.71], [11.49, 8.77, 3.45], [4.54, 7.87, 6.86], [9.6, 4.1, 9.39], [6.76, 7.31, 12.33], [0.53, 8.95, 0.81], [11.88, 3.99, 12.94], [4.87, 6.25, 3.49], [4.9, 8.9, 9.42], [1.21, 13.23, 10.66], [3.48, 7.69, 1.47], [8.51, 6.49, 1.52]]}}, "density": {"method": "The volume that VASP's r²SCAN+rVV10 gave after the learned potential's quench.", "known_error": "It was about 4% under the measured density in 32 chalcogenide glasses and films.", "g_per_cm3": 4.69}, "thermal_conductivity": {"method": "Calculated by the harmonic theory of Allen and Feldman, in r²SCAN+rVV10 without spin, by our plane-wave PAW DFT code. That relaxed the cell's atoms again at its volume, to 0.003 eV/Å, and found its force constants by perturbation theory, at 300 eV and Γ. They were interpolated to 4×4×4 wavevectors. The long-ranged forces of the Born charges are left out in this cell, where the filled and empty levels at that k-point, which may be a defect's, lie within 0.5 eV, and the levels there are smeared by 0.05 eV. A mode's diffusivity sums its couplings to the others by the heat flux, and we gave that sum's delta function a Gaussian's standard deviation of 0.32 meV, which is four spacings of the lower half of the modes. The modes have Bose–Einstein statistics, and the structure is frozen at every temperature. Anharmonicity, the long free paths of sound waves, any electrons' heat and a film's interfaces are left out.", "known_error": "It usually reads low, and it failed its check on changes. For about 35 chalcogenide glasses and films at room temperature, it gave a median of about 0.75 of the measured value, and 0.6 to 1.15 for eight in ten. Most bulk selenides read about 0.7, as did Ge₂Sb₂Te₅, the best-measured film, while one laboratory's films and two Te-rich glasses mostly read high. It followed the changes among bulk Ge–Ga–Se glasses, but among like tellurides it did worse than assuming none. Other temperatures are unchecked, and many such glasses soften or crystallise below 600 K.", "at_300_k_w_per_m_k": 0.124, "along_x_y_and_z_at_300_k_w_per_m_k": [0.135, 0.123, 0.112], "by_temperature_w_per_m_k": {"100 K": 0.116, "150 K": 0.12, "200 K": 0.122, "250 K": 0.123, "300 K": 0.124, "400 K": 0.124, "500 K": 0.124, "600 K": 0.125}}, "run_times": ["r²SCAN+rVV10 relaxation, perturbation theory and Allen–Feldman sums in our DFT code (100 atoms): 1,241 s on 16 vCPUs (AMD EPYC)."]}